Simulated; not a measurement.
{"formula": "Ni2W(CN)8", "space_group": "I4/mcm", "property": "orbital make-up of the electronic states", "method": {"name": "r²SCAN, with Löwdin's projections of the states", "program": "our DFT code", "known_error": "In our tests on 61 crystals, our DFT code and VASP agreed within 0.05 eV on a centre and 1 point on a share nine times in ten, but another choice of orbitals often changes a share by 10 to 60% of itself, and typically moves a centre by 0.1 eV, or by 0.3 for an early metal's d and 0.7 for a metal's p."}, "notes": ["Our DFT code projects the states on free atoms' orbitals, made orthogonal by Löwdin's method, and our own script averages over energy, so counts and shares are approximate.", "A shell's centre is the mean energy of the middle 80% of its filled states, over all its element's atoms, and its marks are the means around their 10% and 90% points. Its count includes its share of the bonds, so a formally empty shell has one too.", "What a shell has below the lowest energy that is counted, as in the 2s bands of N, O and F, is left out, so its count can be short.", "Energies are from the valence-band top, and states are counted down to −12 eV. A shell may have gaps between its marks, so its centre is a mean and needn't be a level. Weight in a distant band can pull a mark far out, and the centre too.", "The shares of the highest filled and the lowest empty state are means over any states that are degenerate with them. Those within 0.3 eV can differ, since a flatter band nearby can outweigh that state.", "The rest of the states lies in shells that aren't named, such as most elements' outer s, or in no orbital, as between the atoms. Most metals' empty p shells aren't projected on, so their neighbours' counts and shares take in part of that weight.", "These states are calculated without spin–orbit coupling, which would split W 5d.", "The remaining notes are on the crystal's structure and ground state.", "The gap in r²SCAN is typically 20 to 30% too narrow, by our tests."], "values": {"filled_shells": {"Ni 3d": {"electrons_per_atom": 8.4, "centre_eV": -2.14, "lower_mark_eV": -6.4, "upper_mark_eV": -1.1}, "W 5d": {"electrons_per_atom": 4.7, "centre_eV": -4.64, "lower_mark_eV": -7.7, "upper_mark_eV": -0.2}, "C 2p": {"electrons_per_atom": 2.4, "centre_eV": -4.88, "lower_mark_eV": -7.5, "upper_mark_eV": -2.6}, "N 2p": {"electrons_per_atom": 3.7, "centre_eV": -5.2, "lower_mark_eV": -8.7, "upper_mark_eV": -2.9}}, "shares_within_0.3_eV_of_the_valence_band_top_percent": {"W 5d": 57, "N 2p": 36, "Ni 3d": 5, "C 2p": 1, "the rest": 1}, "shares_within_0.3_eV_of_the_conduction_band_bottom_percent": {"Ni 3d": 55, "N 2p": 17, "C 2p": 4, "W 5d": 4, "the rest": 20}, "shares_of_the_highest_filled_state_percent": {"W 5d": 59, "N 2p": 37, "Ni 3d": 2, "C 2p": 1, "the rest": 2}, "shares_of_the_lowest_empty_state_percent": {"Ni 3d": 50, "N 2p": 18, "W 5d": 8, "C 2p": 4, "the rest": 20}}, "structure": {"cell": {"a": 10.865, "c": 12.64}, "sites": [["Ni", "8h", 0.1852, 0.6852, 0], ["W", "4a", 0, 0, 0.25], ["C", "32m", 0.0658, 0.1492, 0.3452], ["N", "32m", 0.1061, 0.2252, 0.3992]], "relaxed_in": "r²SCAN", "starting_structure": "a measured one from the Crystallography Open Database"}, "ground_state": {"method": "r²SCAN", "program": "our DFT code", "energy_above_hull_meV_per_atom": 420, "magnetic_order": "none"}, "run_times": {"this_property": ["Our DFT code, r²SCAN single point with density of states (38 atoms, 4×4×4 k-mesh, 8×8×8 k-mesh for the density of states): 53 s on 16 vCPUs (AMD EPYC)."]}}